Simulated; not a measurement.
{"formula": "Cs2RbNpBr6", "space_group": "P2_1/c", "property": "band gap", "method": {"name": "HSE06, without phonons or spin–orbit coupling", "program": "dft", "known_error": "We have no test on such magnets, and in our tests on four magnetic dioxides of actinides HSE06 missed the measured gap by 0.3 eV on average."}, "notes": ["The least direct gap is taken within one spin.", "Spin–orbit coupling, which is left out, splits a partly filled f shell, and may change this gap markedly.", "Coordinates of k are in the reciprocal axes of the conventional cell.", "The remaining notes are on the crystal's structure and ground state.", "A partly filled 5f shell has several states in r²SCAN, and a calculation can end in one that is up to 0.1 eV per atom above the lowest, with another gap and another ranking of the magnetic orders.", "The ground state's moments on neptunium are the spins alone, without the orbital moments that spin–orbit coupling brings. The real moments on neptunium, and their order, may be quite different, or they may vanish.", "r²SCAN puts the filled 5f levels of neptunium too high and the empty ones too low, so the real gap may be much wider than r²SCAN's, as it was by 1.5 to 2 eV in our tests of three dioxides.", "r²SCAN+rVV10 can choose the wrong magnetic order, or give one to a crystal that really has none."], "caution": "The crystal's structure or ground state is in some doubt; see the notes after the results.", "values": {"band_gap_eV": 3.81, "gap_type": "indirect, but nearly direct", "valence_top_at": "Γ", "conduction_bottom_at": "zone-boundary point k = (0.5, 0, −1)", "least_direct_gap_eV": 3.83, "least_direct_gap_at": "Γ", "band_gap_with_spin_orbit_eV": null}, "structure": {"cell": {"a": 7.87, "b": 8.885, "c": 14.375, "beta": 124.17}, "sites": [["Cs", "4e", 0.2897, 0.0838, 0.7534], ["Rb", "2a", 0, 0, 0], ["Np", "2d", 0.5, 0, 0.5], ["Br", "4e", 0.1694, 0.0312, 0.2663], ["Br", "4e", 0.2396, 0.6695, 0.0451], ["Br", "4e", 0.3881, 0.2145, 0.0489]], "relaxed_in": "r²SCAN+rVV10", "starting_structure": "a calculated one from the Alexandria database"}, "ground_state": {"method": "r²SCAN+rVV10", "program": "dft", "energy_above_hull_meV_per_atom": 28, "band_gap_eV": 1.92, "band_gap_with_spin_orbit_eV": 1.79, "magnetic_order": "ferromagnetic", "kind_of_order_is_decided_in_this_method": false}, "notes_on_the_results": {"notes": ["Both edges belong to the majority spin.", "HSE06 with spin–orbit coupling isn't set up here for magnets. The change that the coupling makes in r²SCAN+rVV10 would leave a gap of 3.68 eV, but what it does to this partly filled shell there needn't hold in HSE06.", "The remaining notes are on the crystal's structure and ground state.", "The magnetic order is undecided, since the lowest states are too close to rank with confidence. The spins lie 7.9 Å or more apart and hardly couple, so they would be paramagnetic at all but the lowest temperatures."]}, "run_times": {"this_property": ["HSE06 single point with band energies, 2 runs (20 atoms, 12 k-points, bands at 7 k-points, spin-polarised): 12 to 17 min each on 32 vCPUs (Intel Xeon).", "PBEsol+U single point, 2 runs (20 atoms, 4 k-points, spin-polarised): 29 to 86 s each on 4 vCPUs (Intel Xeon).", "PBEsol+U single point (20 atoms, 4 k-points, spin-polarised): 59 s on 16 vCPUs (Intel Xeon).", "PBEsol+U search for the lowest filling of the orbitals (20 atoms, 4 k-points, spin-polarised, light settings): 6.7 min on 4 vCPUs (Intel Xeon).", "Together these used 17 vCPU-hours."]}}